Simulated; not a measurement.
{"formula": "Co2TiSi", "space_group": "Fm-3m", "property": "relaxed structure and ground state", "method": {"name": "RPBE", "program": "dft", "in_general": "The crystal is relaxed with density functional theory in a plane-wave PAW code, using RPBE, a GGA functional, with spin. DFT starts from a learned potential's guess (PET-MAD or PET-OMat) where that lies near the starting structure, and from the starting structure too where the guess goes far. A few collinear magnetic orders are tried wherever a moment survives, and the relaxation keeps the starting symmetry unless such an order lowers it. All this is at 0 K, for perfectly ordered crystals, without zero-point energy, spin–orbit coupling, a Hubbard U or long-range dispersion forces."}, "values": {"volume_Å3_per_atom": 12.15, "density_g_per_cm3": 6.62, "formation_energy_eV_per_atom": -0.634, "band_gap_eV": 0.0, "magnetic_order": "ferromagnetic", "net_spin_moment_μB_per_formula_unit": 2.0, "largest_atomic_spin_moment_μB": 1.05}, "structure": {"cell": {"a": 5.793}, "sites": [["Co", "8c", 0.25, 0.25, 0.25], ["Ti", "4a", 0, 0, 0], ["Si", "4b", 0.5, 0.5, 0.5]], "relaxed_in": "RPBE", "starting_structure": "a calculated one from the Materials Project", "before_relaxation": {"space_group": "Fm-3m", "cell": {"a": 5.716}, "sites": [["Co", "8c", 0.25, 0.25, 0.25], ["Ti", "4a", 0, 0, 0], ["Si", "4b", 0.5, 0.5, 0.5]]}}, "notes_on_the_results": {"notes": ["Relaxed Co₂TiSi: space group Fm-3m, 4 atoms in the primitive cell, 12.15 Å³ per atom, 6.62 g/cm³", "Neighbours: Co has 4 Ti at 2.51 Å, 4 Si at 2.51 Å and 6 Co at 2.90 Å. Ti has 8 Co at 2.51 Å and 6 Si at 2.90 Å. Si has 8 Co at 2.51 Å and 6 Ti at 2.90 Å.", "Formation energy: −0.634 eV per atom, from ferromagnetic hcp Co (space group P6_3/mmc), hcp Ti (space group P6_3/mmc) and Si (space group Fd-3m).", "Magnetism: ferromagnetic, with a net moment of 2.00 μB per formula unit (μ₀M = 0.480 T). The moments within atomic spheres, whose radii are about 0.4 of each atom's shortest bond and so grow with it, are Co 1.05, Ti −0.03 μB.", "This is the lowest state found from eight collinear starts. On the structure relaxed from parallel spins, rougher runs with fewer k-points give the states these energies in meV per Co, by the share of Co–Co pairs that are opposed: parallel, 0; 1/6 at 2.90 Å, +46; half at 2.90 Å (0.8 μB on Co), +75; 1/3 at 2.90 Å, +84. With each relaxed and with the full k-points, the best other state of short period lies 73 meV per Co higher. An order that turns over less often, as with two layers up and two down, or unevenly, as with one spin in four, lies closer to parallel spins, at +46 meV per Co in the rougher runs, but isn't counted as the best other state. The list leaves out further states, from +98 up.", "Band gap (RPBE): none, so it is a metal. Its electrons could fill whole bands, but these overlap the next by at least 0.80 eV. The density of states at the Fermi level, averaged over about 0.1 eV, is 0.25 per eV per atom. Its spin polarisation is 100%, in favour of the majority spin. It is a half-metal: the minority spin has a gap of 0.83 eV, with the Fermi level 0.56 eV above the gap's lower edge."]}, "run_times": {"this_calculation": ["RPBE single point, 9 runs: from 3 s (4 atoms, 9×9×9 k-mesh, light settings) to 22 s (16 atoms, 216 k-points, spin-polarised, light settings) on 4 vCPUs, summing to 79 s.", "RPBE relaxation, 3 runs (spin-polarised): from 9 s (4 atoms, 9×9×9 k-mesh, 6 steps) to 24 s (8 atoms, 392 k-points, 7 steps) on 4 vCPUs, summing to 42 s.", "RPBE single point, 3 runs (spin-polarised, light settings): from 4 s to 14 s (both of those: 4 atoms, 9×9×9 k-mesh) on 4 vCPUs, summing to 22 s.", "RPBE single point with band energies, 2 runs (4 atoms, 16×16×16 k-mesh, spin-polarised): 8 s (bands at 5 k-points) and 12 s (bands at 145 k-points) on 4 vCPUs (Intel Xeon).", "Together these used 11 vCPU-minutes."]}}